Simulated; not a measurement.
{"series": "Capture at the (+1/0) level of interstitials in 3C-SiC", "what_changes": "the atom that is put in", "about": "These values are gathered from the members' own records, and the series may have further members that aren't given here. A pair of members is compared in the methods that have both. The methods disagree on it if two put it in opposite orders, each by more than any stated margin, and it's otherwise too close to tell if one is within that margin. Signs are counted likewise. A percentage is null where the mean size is within the margin. Agreement between methods doesn't show that they're right.", "quantities": [{"quantity": "the level above the valence band, in eV", "methods_and_checks": ["DFT, in supercells of 120 to 224 sites, with the screened hybrid HSE06, r²SCAN with 1/ε∞ of exact exchange (DD-r²SCAN), the middle-range hybrid HISS and plain r²SCAN. Each has its own band edges and its own curves, along the line between the two charges' minima. A small v is a vacancy. HSE06's levels passed their lab check, missing 55 measured ones, mostly in Si, Ge and GaN, by 0.13 eV on average (10% of the gap), while HISS's and r²SCAN's failed it. HSE06's differences within a host missed by 0.14 eV, nearly their own mean size, its only three in oxides were about 0.4 eV too shallow, and no gate oxide or silicon nitride was checked."], "members": [{"member": "C_i", "note": "Its own record has further notes.", "HSE06": 1.74, "DD-r²SCAN": 1.77, "HISS": 1.91, "r²SCAN": 1.31}, {"member": "N_i", "note": "Its own record has further notes.", "HSE06": 1.11, "DD-r²SCAN": 1.14, "HISS": 1.28, "r²SCAN": 0.71}, {"member": "Si_i", "note": "+1 is never the stable charge.", "HSE06": 1.52, "DD-r²SCAN": 1.71, "HISS": 1.9, "r²SCAN": 1.12}], "agreement": {"margin": 0.03, "all methods": {"on_each_member's_sign": {"agree": 3, "disagree": 0}, "on_each_pair's_order": {"agree": 2, "disagree": 0, "too_close_to_tell": 1}}, "DD-r²SCAN against HSE06": {"on_each_member's_sign": {"agree": 3, "disagree": 0}, "on_each_pair's_order": {"agree": 3, "disagree": 0}, "mean_difference": 0.0833, "mean_absolute_difference_as_percent_of_the_mean_size": 5.7, "mean_absolute_difference_in_changes_between_members_as_percent_of_their_mean_size": 25.4}, "HISS against HSE06": {"on_each_member's_sign": {"agree": 3, "disagree": 0}, "on_each_pair's_order": {"agree": 2, "disagree": 0, "too_close_to_tell": 1}, "mean_difference": 0.24, "mean_absolute_difference_as_percent_of_the_mean_size": 16.5, "mean_absolute_difference_in_changes_between_members_as_percent_of_their_mean_size": 33.3}, "r²SCAN against HSE06": {"on_each_member's_sign": {"agree": 3, "disagree": 0}, "on_each_pair's_order": {"agree": 3, "disagree": 0}, "mean_absolute_difference_as_percent_of_the_mean_size": 28.1, "mean_absolute_difference_in_changes_between_members_as_percent_of_their_mean_size": 4.8}}}, {"quantity": "the mean of the two charges' relaxation energies, in eV", "methods_and_checks": ["DFT, in supercells of 120 to 224 sites, with the screened hybrid HSE06, r²SCAN with 1/ε∞ of exact exchange (DD-r²SCAN), the middle-range hybrid HISS and plain r²SCAN. Each has its own band edges and its own curves, along the line between the two charges' minima. A small v is a vacancy. These missed their lab check: 20 in HSE06, mostly in GaN, were too large by 0.17 eV on average (53% of their mean), as an offset and not a factor, though changes within a host were good to 28%."], "members": [{"member": "C_i", "note": "Its own record has further notes.", "HSE06": 0.53, "DD-r²SCAN": 0.55, "HISS": 0.61, "r²SCAN": 0.44}, {"member": "N_i", "note": "Its own record has further notes.", "HSE06": 0.47, "DD-r²SCAN": 0.46, "HISS": 0.51}, {"member": "Si_i", "note": "+1 is never the stable charge.", "HSE06": 0.29, "DD-r²SCAN": 0.32, "HISS": 0.35, "r²SCAN": 0.27}]}, {"quantity": "the classical barrier to capturing an electron, in eV, where the level is in the gap and the curves give one under 2.5", "methods_and_checks": ["DFT, in supercells of 120 to 224 sites, with the screened hybrid HSE06, r²SCAN with 1/ε∞ of exact exchange (DD-r²SCAN), the middle-range hybrid HISS and plain r²SCAN. Each has its own band edges and its own curves, along the line between the two charges' minima. A small v is a vacancy. These missed their lab check: half of 16 in HSE06 were 0.12 to 2.3 eV where the measured activation energy is under 0.09, so a high one doesn't show that the real capture is slow."], "members": [{"member": "C_i", "note": "Its own record has further notes. DD-r²SCAN's rests on an extended curve.", "HSE06": 0.0, "DD-r²SCAN": 0.04, "HISS": 0.02, "r²SCAN": 0.0}, {"member": "N_i", "note": "Its own record has further notes."}, {"member": "Si_i", "note": "+1 is never the stable charge."}]}, {"quantity": "the classical barrier to capturing a hole, in eV, where the level is in the gap and the curves give one under 2.5", "methods_and_checks": ["DFT, in supercells of 120 to 224 sites, with the screened hybrid HSE06, r²SCAN with 1/ε∞ of exact exchange (DD-r²SCAN), the middle-range hybrid HISS and plain r²SCAN. Each has its own band edges and its own curves, along the line between the two charges' minima. A small v is a vacancy. These missed their lab check: half of 16 in HSE06 were 0.12 to 2.3 eV where the measured activation energy is under 0.09, so a high one doesn't show that the real capture is slow."], "members": [{"member": "C_i", "note": "Its own record has further notes. HSE06's, DD-r²SCAN's, HISS's and r²SCAN's rest on an extended curve."}, {"member": "N_i", "note": "Its own record has further notes."}, {"member": "Si_i", "note": "+1 is never the stable charge. HSE06's, DD-r²SCAN's and HISS's rest on an extended curve."}]}]}